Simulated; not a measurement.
{"formula": "Sn2GeI6", "space_group": "P-31m", "property": "band gap", "method": {"name": "HSE06, without phonons or spin–orbit coupling, but for the values that name the coupling", "program": "dft", "known_error": "In our tests on 31 oxides and halides of Zn, Cd, Ga, In, Ge, Sn or Sb, HSE06's gap was nearly always narrower than the measured one, by 0.55 eV on average."}, "notes": ["The change that spin–orbit coupling makes to the gap is from HSE06 made self-consistent with it."], "structure": {"cell": {"a": 7.618, "c": 6.999}, "sites": [["Sn", "2c", "1/3", "2/3", 0], ["Ge", "1a", 0, 0, 0], ["I", "6k", 0.3176, 0, 0.2596]], "relaxed_in": "r²SCAN+rVV10", "starting_structure": "a calculated one from the Alexandria database"}, "values": {"band_gap_eV": 2.38, "gap_type": "direct", "valence_top_at": "A", "conduction_bottom_at": "A", "least_direct_gap_eV": 2.38, "band_gap_with_spin_orbit_eV": 2.2, "least_direct_gap_with_spin_orbit_eV": 2.2}, "ground_state": {"method": "r²SCAN+rVV10", "program": "dft", "energy_above_hull_meV_per_atom": 5, "band_gap_eV": 2.0, "band_gap_with_spin_orbit_eV": 1.84, "magnetic_order": "none"}, "run_times": {"this_property": ["HSE06 single point with band energies, 2 runs (9 atoms): 8 s (12 k-points, bands at 1 k-point) and 13 s (36 k-points, bands at 2 k-points) on 16 vCPUs (AMD EPYC).", "HSE06+SOC single point with band energies (9 atoms, 12 k-points, bands at 1 k-point): 83 s on 16 vCPUs (Intel Xeon).", "Together these used 28 vCPU-minutes."]}}